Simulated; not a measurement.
{"formula": "BaZrO3", "space_group": "Pm-3m", "property": "the elastic constants, and the bulk, shear and Young's moduli", "method": {"name": "small strains, starting from the crystal as relaxed in PBE", "program": "our DFT code", "run_in": "PBE", "as_run": ["Our DFT code strained the relaxed crystal, in PBE."], "in_general": "The cell is strained slightly along each independent direction, its atoms are relaxed, and the elastic constants are read from the stresses, in the ground state's own method and magnetic order. The moduli are Hill's means for a dense polycrystal at 0 K. They say how a perfect crystal gives at first, and nothing of when it yields or breaks. Our DFT code, VASP or ABINIT gives the forces and stresses, and our own scripts fit the constants to them. Outside our DFT code they also relax the atoms, and they correct VASP's stress for its cutoff."}, "notes": ["Our DFT code strained the relaxed crystal, in PBE."], "structure": {"cell": {"a": 4.227}, "sites": [["Ba", "1a", 0, 0, 0], ["Zr", "1b", 0.5, 0.5, 0.5], ["O", "3c", 0, 0.5, 0.5]], "relaxed_in": "PBE", "starting_structure": "a measured one from the Crystallography Open Database"}, "values": {"bulk_modulus_in_GPa": 150, "shear_modulus_in_GPa": 92, "Young's_modulus_in_GPa": 229}, "notes_on_the_results": {"notes": ["Elastic constants in GPa (atoms relaxed under strains of about 1%): C₁₁ = 291, C₁₂ = 79.1, C₄₄ = 83.6.", "A polycrystal, by Hill's mean: bulk modulus 150 GPa, shear modulus 91.9 GPa, Young's modulus 229 GPa, Poisson's ratio 0.25."]}, "run_times": {"this_calculation": ["Our DFT code, PBE relaxation in a fixed cell for the elastic constants, 2 runs (5 atoms, 256 k-points, 1 step): 3 to 4 s each on 4 vCPUs (Intel Xeon)."]}}